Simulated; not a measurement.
{"formula": "Zr4RhAl", "space_group": "I422", "property": "plasma frequency and Fermi velocity", "method": {"name": "r²SCAN", "program": "The DFT code and BoltzTraP2 26.3.1", "known_error": "In our tests on 28 metals, its plasma frequencies missed the measured ones by 13% in the median and were mostly too high, most of all in the magnets Fe and FeSn, at 1.7 and 2.6 times the measured."}, "notes": ["BoltzTraP2 interpolated the bands from 196 irreducible k-points. The sums over the Fermi surface are at 300 K, without spin–orbit coupling. The plasma frequency is Drude's, unscreened. All electrons are taken to have one mean free path λ, which isn't calculated. Correlations that make electrons heavier are left out."], "values": {"plasma_frequency_eV": 2.89, "rms_fermi_velocity_1e5_m_per_s": 2.86, "resistivity_times_mean_free_path_1e-16_ohm_m2": 18.0, "lowest_plasma_frequency_eV": 2.11, "highest_plasma_frequency_eV": 4.03, "resistivity_times_mean_free_path_along_best_axis_1e-16_ohm_m2": 10.2, "resistivity_times_mean_free_path_along_worst_axis_1e-16_ohm_m2": 29.0}, "structure": {"cell": {"a": 6.747, "c": 5.325}, "sites": [["Zr", "8j", 0.3417, 0.8417, 0.25], ["Rh", "2a", 0, 0, 0], ["Al", "2b", 0, 0, 0.5]], "relaxed_in": "r²SCAN", "starting_structure": "a calculated one from the Alexandria database"}, "ground_state": {"method": "r²SCAN", "program": "dft", "energy_above_hull_meV_per_atom": 36, "magnetic_order": "none"}, "notes_on_the_results": {"notes": ["The plasma frequency is 2.11 eV in the ab plane and 4.03 along c, with a root mean square of 2.89. On their own k-mesh, these sums have 0.79 states per eV and atom at the Fermi level.", "The resistivity times λ is 29.0 × 10⁻¹⁶ Ω m² in the ab plane and 10.2 along c, with a harmonic mean of 18.0."]}, "run_times": {"this_property": ["r²SCAN single point with band energies, 2 runs (6 atoms, 360 k-points): 11 s (bands at 75 k-points) and 17 s (bands at 196 k-points) on 4 vCPUs (AMD EPYC).", "r²SCAN single point with band energies (6 atoms, 360 k-points, bands at 320 k-points): 15 s on 16 vCPUs (AMD EPYC).", "BoltzTraP2, band interpolation and Boltzmann transport, 2 runs (6 atoms, 7 bands): 4 s (196 irreducible k-points) and 5 s (75 irreducible k-points) on 4 vCPUs (AMD EPYC).", "Together these used 6.5 vCPU-minutes."]}}